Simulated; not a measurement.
{"formula": "Pb2Cu(AsO4)2", "space_group": "C2/m", "property": "relaxed structure and formation energy", "method": {"name": "r²SCAN+U (U = 3 eV on Cu)", "program": "dft", "known_error": "On oxides, oxysalts and halides of mono- and divalent Cu in our tests, each left out of the fit of its elements' energies, it missed measured formation enthalpies by 0.02 eV per atom on average. Its competing phases and elements may have used any of our builds. Put on one zero, their energies agreed within 0.13 meV per atom in nine of ten, but about one magnetic run in fifty ended in another state."}, "notes": ["A learned potential took the relaxation's first steps, and DFT finished it. No distortion of lower symmetry was looked for, except any that an order of spins or orbitals brings, so the crystal may be unstable against one.", "The values with spin–orbit coupling rest on a further run, with no atom moved and the spins started along c. All the others leave it out. In our tests on four compounds of Pb, formation energies lay 0.12 eV per atom below measured enthalpies on average without the coupling, and 0.03 below with it.", "The hull is built from a list of measured and predicted phases of these elements, in the same method. Most of those were relaxed by a learned potential and then loosely by DFT, which in a few left the potential's cell as it was.", "The energies of the metals with a U, and of O₂, F₂ and Cl₂, each have a shift that is fitted to measured formation enthalpies.", "A label such as O1 counts that element's sites, in the structure's order.", "The formation energy is relative to fcc Pb, Cu's fitted energy, black As (not its usual form) and O₂'s fitted energy.", "Our list of phases has no other structure of this formula, so none was compared.", "Its gap is called direct or indirect in the zone of the magnetic cell, which is twice as large as the crystal's primitive cell and folds its bands.", "In our tests on ten oxides and oxychlorides of divalent Cu, the gap in r²SCAN with a U missed measured ones by 0.4 eV on average, and was from 1.0 too narrow to 0.4 too wide.", "r²SCAN+U can choose the wrong magnetic order, or give one to a crystal that really has none.", "Where Cu is beyond divalent, the gap and the moments can be false: r²SCAN with a U gave both to LaCuO₃, whose films are paramagnetic metals (Wang et al., arXiv:2504.07369, 2025)."], "caution": "Some of these results are doubtful; see the notes after them.", "structure": {"cell": {"a": 11.833, "b": 5.283, "c": 6.879, "beta": 106.75}, "sites": [["Pb", "4i", 0.3396, 0, 0.2828], ["Cu", "2a", 0, 0, 0], ["As", "4i", 0.3554, 0, 0.7955], ["O", "4i", 0.2159, 0, 0.6451], ["O", "4i", 0.4497, 0, 0.6527], ["O", "8j", 0.1252, 0.2466, 0.0444]], "relaxed_in": "r²SCAN+U (U = 3 eV on Cu)", "before_relaxation": {"source": "a calculated one, made by putting other elements into a structure from the Materials Project or the Crystallography Open Database and relaxing it with the learned potential PET-OMat", "space_group": "C2/m", "cell": {"a": 12.089, "b": 5.331, "c": 7.004, "beta": 106.81}, "sites": [["Pb", "4i", 0.3414, 0, 0.2806], ["Cu", "2a", 0, 0, 0], ["As", "4i", 0.356, 0, 0.7943], ["O", "4i", 0.216, 0, 0.6477], ["O", "4i", 0.4487, 0, 0.6488], ["O", "8j", 0.1244, 0.2443, 0.0438]]}}, "values": {"formation_energy_eV_per_atom": -1.409, "energy_above_hull_meV_per_atom": 17, "band_gap_eV": 2.35, "gap_is_direct": false, "least_direct_gap_eV": 2.46, "density_g_per_cm3": 6.1, "volume_Å3_per_atom": 15.84, "magnetic_order": "antiferromagnetic", "kind_of_order_is_decided_in_this_method": true, "net_moment_μB_per_formula_unit": 0.0, "formation_energy_with_spin_orbit_eV_per_atom": -1.354, "band_gap_with_spin_orbit_eV": 2.33, "dimensions_of_bonding": 3, "is_polar": false, "nearest_neighbours_Å": {"As–O": 1.68, "Cu–O": 1.93, "Pb–O": 2.4}, "neighbours": {"Pb": "8 O at 2.40 to 2.90 Å [1 more O at 3.23 Å]", "Cu": "4 O at 1.93 Å [CuO₄ square, angles 85 to 95°]", "As": "4 O (1 at 1.68, 1 at 1.69 and 2 at 1.71 Å) [AsO₄ tetrahedron, angles 103 to 113°]", "O1": "1 As at 1.68 Å and 2 Pb at 2.80 Å", "O2": "1 As at 1.69 Å and 2 Pb at 2.40 and 2.50 Å", "O3": "1 As at 1.71 Å, 1 Cu at 1.93 Å (As–O–Cu 126°) and 2 Pb at 2.75 and 2.90 Å"}, "shortest_distances_of_other_pairs_Å": {"Pb–Cu": 3.93}, "lowest_mixture_of_other_formulas": [{"formula": "Pb3(AsO4)2", "space_group": "P2_1/c", "share_of_atoms": 0.571, "formation_energy_eV_per_atom": -1.544, "structure_is_from": "the Materials Project"}, {"formula": "Pb2Cu7(AsO4)6", "space_group": "P-1", "share_of_atoms": 0.429, "formation_energy_eV_per_atom": -1.27, "structure_is_from": "the Materials Project"}], "energy_above_that_mixture_meV_per_atom": 17}, "notes_on_the_results": {"notes": ["Through its 8 O, Pb shares edges with 3 Pb, 1 Cu and 3 As, and corners with 2 Pb, 2 Cu and 2 As. Through its 4 O, Cu shares edges with 2 Pb, and corners with 4 Pb and 4 As. Through its 4 O, As shares edges with 3 Pb, and corners with 2 Pb and 2 Cu.", "The strongest bonds, judged by their lengths, form layers, but the longer bonds between those add up to enough for the network to count as three-dimensional. They wouldn't if all were about 0.1 Å longer, so calling it three-dimensional says little about how firmly the layers hold.", "Occupations of the d shells' natural orbitals, out of 1 for each spin, with U = 3 eV on Cu: Cu, majority 1.00 × 2, 0.99 × 2, 0.98 and minority 1.00 × 2, 0.99, 0.98, 0.34.", "The electrons with a U may settle in several states, and this is the lowest that a search found in this cell."]}, "run_times": {"relaxation_and_ground_state": ["The learned potential PET-MAD, first guess at the structure, which DFT may not use (13 atoms): 10 s on 4 vCPUs (AMD EPYC).", "r²SCAN+U single point, 8 runs: from 4 s (13 atoms, 36 k-points, light settings) to 19 s (13 atoms, 50 k-points, spin-polarised) on 4 vCPUs (Intel Xeon), summing to 96 s.", "r²SCAN+U single point, 6 runs (26 atoms, spin-polarised, light settings): from 6 s to 11 s (both of those: 18 k-points) on 16 vCPUs (Intel Xeon), summing to 50 s.", "r²SCAN+U search for the lowest filling of the orbitals, 2 runs (spin-polarised, light settings): 11 s (13 atoms, 15 k-points) and 25 s (26 atoms, 8 k-points) on 4 vCPUs (Intel Xeon).", "r²SCAN+U relaxation, 4 runs (spin-polarised): from 14 s (13 atoms, 50 k-points, 7 steps) to 87 s (26 atoms, 120 k-points, 4 steps) on 16 vCPUs, summing to 2.3 min.", "r²SCAN+U single point with band energies, 4 runs (26 atoms, spin-polarised): from 13 s (18 k-points, bands at 14 k-points) to 66 s (120 k-points, bands at 52 k-points) on 16 vCPUs (Intel Xeon), summing to 3.0 min.", "r²SCAN+U+SOC single point with band energies (26 atoms, 18 k-points, bands at 14 k-points): 60 s on 16 vCPUs (Intel Xeon).", "Together these used 2.1 vCPU-hours."]}}